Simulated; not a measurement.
{"formula": "InGa5Sn", "space_group": "P4/mmm", "property": "Bader charges", "method": {"name": "r²SCAN, with Bader's analysis of the density", "program": "our DFT code", "known_error": "In our tests on over 100 crystals, our DFT code's and VASP's mean charges of an element differed by 0.01 e in the median, and by about 0.3 e at most, in perchlorates, where our DFT code's match a calculation with all the electrons."}, "notes": ["Sites are numbered by element in the order of the structure's list, and are given only where an element's atoms differ by 0.05 e or more.", "A Bader charge is not an oxidation state: in a salt it's usually smaller, and in an alloy it also counts how the atoms share the space.", "Our own script averages the atoms' charges, and gives any maximum of the density on a bond between two like atoms of a non-metal or metalloid to those atoms.", "Electrons between the atoms, as in an electride, count as an atom's unless the density has a maximum there.", "The values leave out spin–orbit coupling.", "The remaining notes are on the crystal's structure and ground state.", "r²SCAN puts grey tin, the reference for Sn, about 0.1 eV per atom too far below white tin, the metal (against the real difference in Mehl et al., arXiv:2010.07168). So a metal's formation energy can be about 0.1 eV too high for each Sn atom, as our fit to measured intermetallics also finds, with a wide scatter. That changes its energy above the hull only where elemental Sn is a competing phase."], "values": {"mean_charges_e": {"In": 0.2, "Ga": -0.06, "Sn": 0.07}, "charges_of_unlike_sites_e": {"Ga1": -0.1, "Ga2": -0.04}, "mean_basin_volumes_Å3": {"In": 20.9, "Ga": 20.1, "Sn": 28.1}}, "structure": {"cell": {"a": 4.048, "c": 9.131}, "sites": [["In", "1a", 0, 0, 0], ["Ga", "1c", 0.5, 0.5, 0], ["Ga", "4i", 0, 0.5, 0.2631], ["Sn", "1d", 0.5, 0.5, 0.5]], "relaxed_in": "r²SCAN", "starting_structure": "a calculated one from the Alexandria database"}, "ground_state": {"method": "r²SCAN", "program": "our DFT code", "energy_above_hull_meV_per_atom": 169, "magnetic_order": "none"}, "run_times": {"this_property": ["Our DFT code, r²SCAN single point with Bader charges (7 atoms, 576 k-points): 14 s on 4 vCPUs (AMD EPYC)."]}}